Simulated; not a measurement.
{"formula": "Na2Cu2ZrS4", "space_group": "C2/m", "property": "electronic permittivity and Born charges", "method": {"name": "HSE06 perturbation theory, with the ions held, on the structure from r²SCAN", "program": "dft", "known_error": "In our tests of HSE06 on 19 crystals without moments, the electronic permittivity was typically 2% from the measured one, and at worst 35% too low."}, "notes": ["The structure's stability wasn't tested in HSE06.", "The remaining notes are on the crystal's structure and ground state.", "r²SCAN puts Cu's and Ag's filled d levels too high, so such a compound's gap is typically 0.6 to 1.1 eV too narrow, and can close."], "caution": "Some of these results are doubtful; see the notes after them.", "structure": {"cell": {"a": 13.676, "b": 3.728, "c": 7.068, "beta": 112.45}, "sites": [["Na", "4i", 0.138, 0, 0.5591], ["Cu", "4i", 0.32, 0, 0.0116], ["Zr", "2a", 0, 0, 0], ["S", "4i", 0.2045, 0, 0.2008], ["S", "4i", 0.4891, 0, 0.2469]], "relaxed_in": "r²SCAN", "starting_structure": "a calculated one from the Materials Project"}, "values": {"electronic_permittivity": null, "refractive_index": null, "principal_refractive_indices": null, "birefringence": null, "reflectance_below_the_gap": null, "electronic_polarisability_Å3_per_formula_unit": null, "electronic_permittivity_tensor": null, "born_charges_e": null}, "ground_state": {"method": "r²SCAN", "program": "dft", "energy_above_hull_meV_per_atom": 1, "magnetic_order": "none"}, "notes_on_the_results": {"notes": ["The numbers that follow are only as calculated, and are too unsure to count as results. The response to a field didn't converge with the k-points of our usual mesh, and no finer one was run.", "Electronic permittivity ε∞, with the ions held: 6.89 along b, and from 4.73 to 7.58 in the plane of a and c, with a mean of 6.40. Well below the gap and above the vibrations, the mean gives a refractive index of 2.530, and the birefringence is 0.578.", "Born charges in e, as means over directions: Na +1.39 (principal values +1.17, +1.21 and +1.78), Cu +0.40 (principal values +0.17, +0.45 and +0.58), Zr +5.58 (principal values +2.52, +6.97 and +7.25), S1 −2.13 (principal values −3.42, −1.62 and −1.34), S2 −2.45 (principal values −3.62, −2.22 and −1.50).", "Where the gap without exact exchange is narrow or closed, as it is here, HSE06's electronic permittivity can be far off."]}, "run_times": {"this_property": ["HSE06 single point (9 atoms, 60 k-points): 12 s on 16 vCPUs (AMD EPYC).", "HSE06 DFPT permittivity and Born charges with their ground state (9 atoms, 60 k-points): 14 min on 16 vCPUs (AMD EPYC).", "Together these used 3.8 vCPU-hours."]}}